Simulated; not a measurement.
{"formula": "SrNb2O4", "space_group": "Pbcm", "property": "electric field gradients and quadrupole couplings", "method": {"name": "r²SCAN", "program": "dft", "known_error": "In our tests on 74 crystals, 83 quadrupole couplings of various elements lay typically 10% from the measured ones, and within 25% four times in five, though small ones can be far off."}, "notes": ["The gradients are for atoms at rest. Vzz is the tensor's principal value of largest size. A coupling is the size of eQVzz/h, for the isotope's tabulated quadrupole moment Q (Stone, IAEA, INDC(NDS)-0833, 2021). A site's number counts its element's sites in the structure's order.", "The remaining notes are on the crystal's structure and ground state.", "The gap in r²SCAN is typically 20 to 30% too narrow, by our tests."], "caution": "Some of these results are doubtful; see the notes after them.", "values": {"sites": {"Sr": {"Vzz_1e21_V_per_m2": -14.4, "asymmetry": 0.43, "isotope": "87Sr", "quadrupole_coupling_size_MHz": 106, "highest_NQR_line_MHz": 17.4}, "Nb1": {"Vzz_1e21_V_per_m2": 3.72, "asymmetry": 0.67, "Vzz_axis": "at 63° to its shortest bond (to O)", "isotope": "93Nb", "quadrupole_coupling_size_MHz": 28.8, "highest_NQR_line_MHz": 4.62}, "Nb2": {"Vzz_1e21_V_per_m2": 3.24, "asymmetry": 0.79, "Vzz_axis": "along b", "isotope": "93Nb", "quadrupole_coupling_size_MHz": 25.1, "highest_NQR_line_MHz": 3.96}, "O1": {"Vzz_1e21_V_per_m2": -2.22, "asymmetry": 0.14, "isotope": "17O", "quadrupole_coupling_size_MHz": 1.37, "highest_NQR_line_MHz": 0.41}, "O2": {"Vzz_1e21_V_per_m2": -2.22, "asymmetry": 0.26, "isotope": "17O", "quadrupole_coupling_size_MHz": 1.37, "highest_NQR_line_MHz": 0.406}, "O3": {"Vzz_1e21_V_per_m2": -0.93, "asymmetry": 0.86, "isotope": "17O", "quadrupole_coupling_size_MHz": 0.578, "highest_NQR_line_MHz": 0.156}}}, "structure": {"cell": {"a": 5.092, "b": 12.537, "c": 5.879}, "sites": [["Sr", "4d", 0.1987, 0.0036, 0.25], ["Nb", "4c", 0.3454, 0.25, 0], ["Nb", "4d", 0.1572, 0.7472, 0.25], ["O", "4d", 0.4876, 0.6461, 0.25], ["O", "4d", 0.4886, 0.8507, 0.25], ["O", "8e", 0.0093, 0.1445, 0.5044]], "relaxed_in": "r²SCAN", "starting_structure": "a calculated one from the Materials Project"}, "ground_state": {"method": "r²SCAN", "program": "dft", "energy_above_hull_meV_per_atom": 0, "magnetic_order": "none"}, "notes_on_the_results": {"notes": ["By Löwdin's projections, Nb1's d orbitals hold 3.69 electrons, and dxy + dx²−y² − (dxz + dyz)/2 − dz² is +0.17, with z along the axis of Vzz; Nb2's d orbitals hold 3.70 electrons, and dxy + dx²−y² − (dxz + dyz)/2 − dz² is +0.18, with z along the axis of Vzz. These counts move charge from anions to cations, so they compare only between sites with like neighbours, and to about 0.03 electron. A positive imbalance makes Vzz more positive, but uneven p orbitals, which aren't counted, often outweigh it.", "Where the asymmetry is near 1, Vzz's sign and axis say little."]}, "run_times": {"this_property": ["r²SCAN single point with electric field gradients (28 atoms, 120 k-points): 13 s on 16 vCPUs (AMD EPYC).", "r²SCAN single point (28 atoms, 120 k-points): 19 s on 16 vCPUs (AMD EPYC).", "Together these used 8.5 vCPU-minutes."]}}